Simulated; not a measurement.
{"formula": "GdNpSe4", "space_group": "Imm2", "property": "Bader charges", "method": {"name": "r²SCAN+rVV10, with Bader's analysis of the density", "program": "our DFT code", "known_error": "In our tests on over 100 crystals, our DFT code's and VASP's mean charges of an element differed by 0.01 e in the median, and by about 0.3 e at most, in perchlorates, where our DFT code's match a calculation with all the electrons."}, "notes": ["Sites are numbered by element in the order of the structure's list, and are given only where an element's atoms differ by 0.05 e or more.", "A Bader charge is not an oxidation state: in a salt it's usually smaller, and in an alloy it also counts how the atoms share the space.", "Our own script averages the atoms' charges, and gives any maximum of the density on a bond between two like atoms of a non-metal or metalloid to those atoms.", "Electrons between the atoms, as in an electride, count as an atom's unless the density has a maximum there.", "The values leave out spin–orbit coupling.", "The remaining notes are on the crystal's structure and ground state.", "A partly filled 5f shell has several states in r²SCAN, and a calculation can end in one that is up to 0.1 eV per atom above the lowest, with another gap and another ranking of the magnetic orders.", "The ground state's moments on neptunium are the spins alone, without the orbital moments that spin–orbit coupling brings. The real moments on neptunium, and their order, may be quite different, or they may vanish.", "r²SCAN puts the filled 5f levels of neptunium too high and the empty ones too low, which can close a gap.", "r²SCAN+rVV10 can give a metal moments that are too large, or that the real one lacks, and can choose the wrong order."], "caution": "The crystal's structure or ground state is in some doubt; see the notes after the results.", "structure": {"cell": {"a": 4.055, "b": 5.525, "c": 13.352}, "sites": [["Gd", "2a", 0, 0, 0], ["Np", "2a", 0, 0, 0.2846], ["Se", "2b", 0, 0.5, 0.3503], ["Se", "2b", 0, 0.5, 0.9349], ["Se", "4d", 0, 0.2525, 0.645]], "relaxed_in": "r²SCAN+rVV10", "starting_structure": "a calculated one, made by putting other elements into a structure from the Materials Project or the Crystallography Open Database and relaxing it with the learned potential PET-OMat"}, "values": {"mean_charges_e": {"Gd": 1.82, "Np": 1.83, "Se": -0.91}, "charges_of_unlike_sites_e": {"Se1": -1.1, "Se2": -1.09, "Se3": -0.73}, "mean_basin_volumes_Å3": {"Gd": 16.9, "Np": 20.0, "Se": 28.2}}, "ground_state": {"method": "r²SCAN+rVV10", "program": "our DFT code", "energy_above_hull_meV_per_atom": 33, "magnetic_order": "antiferromagnetic"}, "notes_on_the_results": {"notes": ["The remaining notes are on the crystal's structure and ground state.", "In its magnetic order, a distortion strains the crystal by up to 0.4% and shifts atoms by up to 0.02 Å, which is averaged out in the structure that is given."]}, "run_times": {"this_property": ["Our DFT code, r²SCAN+rVV10 single point with Bader charges (12 atoms, 288 k-points, spin-polarised): 4.0 min on 16 vCPUs (Intel Xeon)."]}}